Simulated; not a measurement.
{"formula": "Sr4SbNTe", "space_group": "Cmcm", "property": "relaxed structure and formation energy", "method": {"name": "r²SCAN+rVV10", "program": "dft", "known_error": "On compounds with a large volume per atom in our tests, it missed measured formation enthalpies by 0.06 eV per atom and volumes by 1.7% on average. Its competing phases and elements may have used any of our builds. Put on one zero, their energies agreed within 0.13 meV per atom in nine of ten, but about one magnetic run in fifty ended in another state."}, "notes": ["A learned potential took the relaxation's first steps, and DFT finished it. No distortion of lower symmetry was looked for, except any that an order of spins or orbitals brings, so the crystal may be unstable against one.", "The values with spin–orbit coupling rest on a further run, with no atom moved. All the others leave it out.", "The hull is built from a list of measured and predicted phases of these elements, in the same method. Most of those were relaxed by a learned potential and then loosely by DFT, which in a few left the potential's cell as it was.", "A label such as Sr1 counts that element's sites, in the structure's order.", "Our list of phases has no other structure of this formula, so none was compared.", "Without spin–orbit coupling, a narrow gap in r²SCAN+rVV10 of a compound of Sb, Te, Hg or Tl can be too wide as well as too narrow."], "caution": "Some of these results are doubtful; see the notes after them.", "structure": {"cell": {"a": 7.178, "b": 16.815, "c": 7.179}, "sites": [["Sr", "4c", 0, 0.0883, 0.25], ["Sr", "4c", 0, 0.4061, 0.25], ["Sr", "8d", 0.25, 0.25, 0], ["Sb", "4c", 0, 0.89, 0.25], ["N", "4c", 0, 0.253, 0.25], ["Te", "4c", 0, 0.6083, 0.25]], "relaxed_in": "r²SCAN+rVV10", "before_relaxation": {"source": "a calculated one from the Alexandria database", "space_group": "Cmcm", "cell": {"a": 7.256, "b": 16.957, "c": 7.257}, "sites": [["Sr", "4c", 0, 0.0883, 0.25], ["Sr", "4c", 0, 0.4056, 0.25], ["Sr", "8d", 0.25, 0.25, 0], ["Sb", "4c", 0, 0.89, 0.25], ["N", "4c", 0, 0.2532, 0.25], ["Te", "4c", 0, 0.6084, 0.25]]}}, "values": {"formation_energy_eV_per_atom": -1.393, "energy_above_hull_meV_per_atom": 26, "cohesive_energy_eV_per_atom": 3.95, "band_gap_eV": 0.69, "gap_is_direct": false, "least_direct_gap_eV": 0.84, "density_g_per_cm3": 4.71, "volume_Å3_per_atom": 30.94, "magnetic_order": "none", "formation_energy_with_spin_orbit_eV_per_atom": -1.39, "band_gap_with_spin_orbit_eV": 0.66, "least_direct_gap_with_spin_orbit_eV": 0.84, "dimensions_of_bonding": 3, "is_polar": false, "nearest_neighbours_Å": {"Sr–N": 2.54, "Sr–Sb": 3.33, "Sr–Te": 3.4}, "neighbours": {"Sr1": "1 N at 2.77 Å, 3 Sb (1 at 3.33 and 2 at 3.61 Å) and 2 Te at 3.60 Å", "Sr2": "1 N at 2.57 Å, 3 Te (1 at 3.40 and 2 at 3.60 Å) and 2 Sb at 3.60 Å", "Sr3": "2 N at 2.54 Å (180° apart), 2 Sb at 3.46 Å and 2 Te at 3.48 Å", "Sb": "9 Sr at 3.33 to 3.61 Å", "N": "6 Sr (4 at 2.54, 1 at 2.57 and 1 at 2.77 Å) [NSr₆ octahedron]", "Te": "9 Sr (1 at 3.40, 4 at 3.48 and 4 at 3.60 Å)"}, "shortest_distances_of_other_pairs_Å": {"Sr–Sr": 3.59}, "lowest_mixture_of_other_formulas": [{"formula": "Sr3SbN", "space_group": "Pm-3m", "share_of_atoms": 0.714, "formation_energy_eV_per_atom": -1.17, "structure_is_from": "the Materials Project"}, {"formula": "SrTe", "space_group": "Fm-3m", "share_of_atoms": 0.286, "formation_energy_eV_per_atom": -2.04, "structure_is_from": "the Materials Project"}], "energy_above_that_mixture_meV_per_atom": 26}, "notes_on_the_results": {"notes": ["With a gap as narrow as this crystal's, r²SCAN+rVV10 can put the wrong valley lowest, as it does in Ge.", "Through its 1 N and 2 Te, Sr1 shares edges with 4 Sr, and corners with 13 Sr (Sr–Te/N–Sr 85 to 180°). Through its 1 N and 3 Te, Sr2 shares edges with 6 Sr, and corners with 17 Sr (Sr–Te/N–Sr 85 to 180°). Through its 2 N and 2 Te, Sr3 shares edges with 8 Sr, and corners with 10 Sr (Sr–N/Te–Sr 94 to 178°). That count leaves out Sb.", "The formation energy is relative to fcc Sr (ferromagnetic in r²SCAN+rVV10, unlike the real metal; the moments lower that metal by about 8 meV per Sr atom), rhombohedral Sb, N₂ molecules and trigonal Te.", "No moments survive from a start with parallel spins.", "The band gap is indirect, from Γ to the zone-boundary point k = (0, 1, 0). The least direct gap lies at the zone-boundary point k = (0, 1, 0). Here k is in the reciprocal axes of the conventional cell."]}, "run_times": {"relaxation_and_ground_state": ["The learned potential PET-MAD, first guess at the structure, which DFT may not use (14 atoms): 11 s on 4 vCPUs (AMD EPYC).", "r²SCAN+rVV10 single point, 2 runs (14 atoms): 15 s (36 k-points) and 24 s (24 k-points, spin-polarised) on 4 vCPUs (AMD EPYC).", "r²SCAN+rVV10 single point (14 atoms, 120 k-points): 12 s on 16 vCPUs (AMD EPYC).", "r²SCAN+rVV10 relaxation (14 atoms, 48 k-points, 5 steps): 12 s on 16 vCPUs (AMD EPYC).", "r²SCAN+rVV10 single point with band energies, 2 runs (14 atoms, 75 k-points): 9 s (bands at 8 k-points) and 12 s (bands at 62 k-points) on 16 vCPUs (AMD EPYC).", "r²SCAN+rVV10+SOC single point with band energies (14 atoms, 36 k-points, bands at 11 k-points): 19 s on 16 vCPUs (AMD EPYC).", "Together these used 20 vCPU-minutes."]}}